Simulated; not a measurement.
{"formula": "Ag3TeSe2", "space_group": "C2/m", "property": "optical response and colour of a metal", "method": {"name": "r²SCAN+rVV10", "program": "dft", "known_error": "In our tests on 21 metals, its reflectance near 633 nm missed the measured one by 4 percentage points in the median, but by 19 to 28 in copper, TiN and AuAl₂, and in an earlier test by 38 in VN."}, "notes": ["The spectrum is that of independent particles, without local fields or spin–orbit coupling. The free electrons' damping isn't calculated, but taken as 0.1 eV. The transitions between bands are smeared by 0.1 eV, and their lifetimes, which would smooth peaks and dips, are left out.", "A reflectance is a flat surface's at normal incidence, and the colour is that of its mirror reflection in daylight. They and ε are means over polarisations. The film is free-standing and has that mean ε, and the sunlight is AM1.5G. The sphere is far smaller than the wavelength, and a value for a range is a mean over photon energy. The dip is the lowest clear local minimum from 390 to 750 nm, and its place is only rough.", "r²SCAN+rVV10 puts the filled d bands of Ag too high, so any transitions from them begin too low, in a true metal by some tenths of an eV.", "The lowest plasmon is taken as the first energy at which ε₁ rises through zero with an ε₂ under 2, or under 5 if that zero is sharp. The strongest peak of energy loss can lie far higher. Over 8 eV ε₁ often grazes zero, so the plasmon can be many eV wide, and another zero could have counted. Its energy hasn't been tested against measurement."], "values": {"unscreened_plasma_energy_of_free_electrons_eV": 2.51, "least_unscreened_plasma_energy_over_polarisations_eV": 1.45, "polarisation_of_plasmon_and_onset": "in the direction in which the crystal conducts best", "lowest_plasmon_eV": 11.77, "interband_onset_eV": null, "reflectance_percent": {"450 nm": 32, "550 nm": 29, "633 nm": 30, "650 nm": 30}, "permittivity_at_633_nm": {"ε1": 3.7, "ε2": 8.3}, "dip_in_reflectance": {"wavelength_nm": 550, "reflectance_percent": 29}, "interband_ε2": {"0.5 eV": 33, "0.75 eV": 19, "1 eV": 13, "1.25 eV": 8.9, "1.5 eV": 8.5, "2 eV": 8.2, "3 eV": 6.6, "5 eV": 6.7}, "colour_CIELAB": {"L*": 61, "a*": 2, "b*": -3, "C*": 4}, "sunlight_absorbed_by_an_opaque_piece_percent": 63, "daylight_through_a_10_nm_film_percent": 48, "width_of_hyperbolic_range_eV": 0.0, "absorption_of_a_small_sphere_in_water_um2_per_um3": {"400 to 700 nm": 12, "700 to 1350 nm": 10}, "mean_interband_ε2_from_800_to_2500_nm": 15}, "structure": {"cell": {"a": 23.301, "b": 4.405, "c": 5.71, "beta": 92.88}, "sites": [["Ag", "4i", 0.0621, 0, 0.4486], ["Ag", "4i", 0.2615, 0, 0.6912], ["Ag", "4i", 0.4263, 0, 0.2135], ["Te", "4i", 0.1496, 0, 0.8325], ["Se", "4i", 0.1788, 0, 0.2823], ["Se", "4i", 0.4619, 0, 0.7646]], "relaxed_in": "r²SCAN+rVV10", "starting_structure": "a calculated one from the Alexandria database"}, "ground_state": {"method": "r²SCAN+rVV10", "program": "dft", "energy_above_hull_meV_per_atom": 101, "magnetic_order": "none"}, "notes_on_the_results": {"notes": ["The free electrons' plasma energy is 2.51 eV (3.4 perpendicular to the ab plane, 2.3 along b and 1.4 along a). The plasmon is given for light polarised in the direction in which the crystal conducts best. That polarisation's ε₁ first rises through zero at 1.53 eV, but with an ε₂ of 15 that is too damped to count as a plasmon. The lowest zero that is sharp, or has little loss, is the plasmon at 11.77 eV.", "Up to 8 eV, the mean ε₂ of the transitions between bands has a local peak of 8.1 at 5.4 eV. For light polarised in the direction in which the crystal conducts best, the ε₂ of the transitions between bands is already over 1 at 0.3 eV, the lowest energy that is looked at, so no onset is given. A clear window, in which it stays under 1 just above the plasmon, is looked for only where the plasmon lies under 5 eV.", "At 633 nm, by axis, ε is 2.1 + 13i at 22° from c, 3.9 + 2.5i along b and 5.2 + 9.7i at 25° from a. Depending on the polarisation, the reflectance runs from 15 to 46%, a contrast of 31 points.", "The absorption of a small sphere of it in water has no strong, clear peak between 0.5 and 5 eV, but rises to 44 μm² per μm³ by 5 eV. The sphere's plasmon needs ε₁ near −3.5 and a small ε₂.", "From 2.46 eV to 4.92 eV, ε₁ is negative for one polarisation and positive for another, and that is the widest of several such stretches. But to count as hyperbolic it has to be larger in size than ε₂ in both, and no such range is 0.05 eV wide. Within that stretch it comes nearest at 3.60 eV, where ε is −4.1 + 7.2i nearly perpendicular to the ab plane and 7.2 + 3.4i along b.", "The remaining notes are on the crystal's structure and ground state.", "Another structure of this formula, one from Alexandria in space group P2_1/m, lies 33 meV per atom below the crystal."]}, "run_times": {"this_property": ["r²SCAN+rVV10 single point with independent-particle optics (12 atoms, 200 k-points, 188 bands, k·p interpolation between the k-points): 2.0 min on 16 vCPUs (Intel Xeon)."]}}